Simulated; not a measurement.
{"formula": "Sb3O7", "space_group": "Imma", "property": "relaxed structure and formation energy", "method": {"name": "r²SCAN", "program": "our DFT code", "known_error": "On oxides and halides in our tests, it missed measured formation enthalpies by 0.07 eV per atom and volumes by 1% on average. Its competing phases and elements may have used any of our builds. Put on one zero, their energies agreed within 0.13 meV per atom in nine of ten, but about one magnetic run in fifty ended in another state."}, "notes": ["A learned potential took the relaxation's first steps, and DFT finished it. No distortion of lower symmetry was looked for, except any that an order of spins or orbitals brings, so the crystal may be unstable against one.", "The values with spin–orbit coupling rest on a further run, with no atom moved. All the others leave it out. In our tests on six compounds, our DFT code and VASP differed by 0.01 eV per atom on average in the coupling's effect on the formation energy.", "The hull is built from a list of measured and predicted phases of these elements, in the same method. Most of those were relaxed by a learned potential and then loosely by DFT, which in a few left the potential's cell as it was.", "The states at the Fermi level are averaged over about 0.1 eV.", "A label such as Sb1 counts that element's sites, in the structure's order.", "The formation energy is relative to rhombohedral Sb and O₂ molecules.", "The relaxed crystal is itself among the listed phases, one from the Materials Project."], "caution": "Some of these results are doubtful; see the notes after them.", "structure": {"cell": {"a": 7.179, "b": 7.251, "c": 10.469}, "sites": [["Sb", "4a", 0, 0, 0], ["Sb", "4b", 0, 0, 0.5], ["Sb", "4c", 0.25, 0.25, 0.25], ["O", "4e", 0, 0.25, 0.187], ["O", "4e", 0, 0.25, 0.5645], ["O", "4e", 0, 0.25, 0.9275], ["O", "16j", 0.2164, 0.0567, 0.3826]], "relaxed_in": "r²SCAN", "before_relaxation": {"source": "a calculated one from the Materials Project", "space_group": "Imma", "cell": {"a": 7.278, "b": 7.312, "c": 10.591}, "sites": [["Sb", "4a", 0, 0, 0], ["Sb", "4b", 0, 0, 0.5], ["Sb", "4c", 0.25, 0.25, 0.25], ["O", "4e", 0, 0.25, 0.1844], ["O", "4e", 0, 0.25, 0.568], ["O", "4e", 0, 0.25, 0.925], ["O", "16j", 0.2178, 0.055, 0.3825]]}}, "values": {"formation_energy_eV_per_atom": -1.314, "energy_above_hull_meV_per_atom": 126, "cohesive_energy_eV_per_atom": 4.07, "band_gap_eV": 0.0, "states_at_fermi_level_per_eV_per_atom": 0.06, "unenhanced_sommerfeld_coefficient_mJ_per_K2_per_mol_of_atoms": 0.13, "density_g_per_cm3": 5.82, "volume_Å3_per_atom": 13.63, "magnetic_order": "none", "formation_energy_with_spin_orbit_eV_per_atom": -1.301, "band_gap_with_spin_orbit_eV": 0.0, "states_at_fermi_level_with_spin_orbit_per_eV_per_atom": 0.06, "dimensions_of_bonding": 3, "is_polar": false, "nearest_neighbours_Å": {"Sb–O": 1.91}, "neighbours": {"Sb1": "8 O (2 at 1.97, 4 at 2.41 and 2 at 2.67 Å, the nearest two 180° apart)", "Sb2": "6 O (2 at 1.93 and 4 at 2.02 Å) [SbO₆ octahedron, angles 80 to 100°]", "Sb3": "6 O (2 at 1.91 and 4 at 1.99 Å) [SbO₆ octahedron, angles 83 to 97°]", "O1": "4 Sb (2 at 1.91 and 2 at 2.67 Å, the nearest two 140° apart)", "O2 and O3": "2 Sb at 1.93 to 1.97 Å (135 to 139° apart)", "O4": "3 Sb (1 at 1.99, 1 at 2.02 and 1 at 2.41 Å, the nearest two 131° apart)"}, "shortest_distances_of_other_pairs_Å": {"Sb–Sb": 3.59}, "lowest_mixture_of_other_formulas": [{"formula": "Sb2O5", "space_group": "C2/c", "share_of_atoms": 0.7, "formation_energy_eV_per_atom": -1.415}, {"formula": "SbO2", "space_group": "C2/c", "share_of_atoms": 0.3, "formation_energy_eV_per_atom": -1.499, "structure_is_from": "the Materials Project"}], "energy_above_that_mixture_meV_per_atom": 126}, "notes_on_the_results": {"notes": ["Through its 8 O, Sb1 shares edges with 8 Sb. Through its 6 O, Sb2 shares edges with 2 Sb, and corners with 6 Sb (Sb–O–Sb 131 to 139°). Through its 6 O, Sb3 shares edges with 4 Sb, and corners with 6 Sb (Sb–O–Sb 131 to 140°).", "Learned potentials relaxed some other structures of this formula and put them higher, and DFT didn't calculate them, so one may still be lower.", "No moments survive from a start with parallel spins.", "It has no gap, as the valence and conduction bands overlap, by at least 0.32 eV.", "With spin–orbit coupling it has no gap, as the valence and conduction bands overlap by at least 0.32 eV. Without it there is none, as they overlap by at least 0.32 eV. The two overlaps come from different k-points, so a change in them needn't all be the coupling's.", "Its bands, in r²SCAN, touch or overlap only slightly, and that functional can close a real gap."]}, "run_times": {"relaxation_and_ground_state": ["The learned potential PET-MAD, first guess at the structure, which DFT may not use (20 atoms): 20 s on 4 vCPUs (AMD EPYC).", "Our DFT code, r²SCAN single point, 3 runs (20 atoms): from 10 s (48 k-points, spin-polarised) to 21 s (72 k-points, spin-polarised, light settings) on 4 vCPUs (AMD EPYC), summing to 43 s.", "Our DFT code, r²SCAN single point (20 atoms, 7×7×7 k-mesh): 8 s on 16 vCPUs (AMD EPYC).", "Our DFT code, r²SCAN relaxation (20 atoms, 144 k-points, 5 steps): 7 s on 16 vCPUs (AMD EPYC).", "Our DFT code, r²SCAN single point with band energies, 2 runs (20 atoms, 72 k-points): 12 s (bands at 97 k-points) and 34 s (bands at 436 k-points) on 16 vCPUs (AMD EPYC).", "Our DFT code, r²SCAN single point with band energies (20 atoms, 72 k-points, bands at 24 k-points): 12 s on 4 vCPUs (AMD EPYC).", "Our DFT code, r²SCAN single point with density of states (20 atoms, 4×4×4 k-mesh, 8×8×8 k-mesh for the density of states): 12 s on 16 vCPUs (AMD EPYC).", "Our DFT code, r²SCAN+SOC single point with density of states (20 atoms, 4×4×4 k-mesh, 8×8×8 k-mesh for the density of states): 39 s on 16 vCPUs (AMD EPYC).", "Our DFT code, r²SCAN+SOC single point with band energies (20 atoms, 4×4×4 k-mesh, bands at 13 k-points): 20 s on 16 vCPUs (AMD EPYC).", "Together these used 40 vCPU-minutes."]}}